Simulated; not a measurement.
{"formula": "BaAlSn", "space_group": "P6_3/mmc", "property": "plasma frequency and Fermi velocity", "method": {"name": "r²SCAN", "program": "The DFT code and BoltzTraP2 26.3.1", "known_error": "In our tests on 28 metals, its plasma frequencies missed the measured ones by 13% in the median and were mostly too high, most of all in the magnets Fe and FeSn, at 1.7 and 2.6 times the measured."}, "notes": ["BoltzTraP2 interpolated the bands from 320 irreducible k-points. The sums over the Fermi surface are at 300 K, without spin–orbit coupling. The plasma frequency is Drude's, unscreened. All electrons are taken to have one mean free path λ, which isn't calculated. Correlations that make electrons heavier are left out."], "structure": {"cell": {"a": 4.646, "c": 20.922}, "sites": [["Ba", "2a", 0, 0, 0], ["Ba", "2b", 0, 0, 0.25], ["Al", "4f", "1/3", "2/3", 0.1404], ["Sn", "4f", "1/3", "2/3", 0.6169]], "relaxed_in": "r²SCAN", "starting_structure": "a calculated one from the Alexandria database"}, "values": {"plasma_frequency_eV": 2.53, "rms_fermi_velocity_1e5_m_per_s": 3.75, "resistivity_times_mean_free_path_1e-16_ohm_m2": 29.7, "lowest_plasma_frequency_eV": 2.25, "highest_plasma_frequency_eV": 2.67, "resistivity_times_mean_free_path_along_best_axis_1e-16_ohm_m2": 26.3, "resistivity_times_mean_free_path_along_worst_axis_1e-16_ohm_m2": 40.3}, "ground_state": {"method": "r²SCAN", "program": "dft", "energy_above_hull_meV_per_atom": 8, "magnetic_order": "none"}, "notes_on_the_results": {"notes": ["The plasma frequency is 2.67 eV in the ab plane and 2.25 along c, with a root mean square of 2.53. On their own k-mesh, these sums have 0.57 states per eV and atom at the Fermi level.", "The resistivity times λ is 26.3 × 10⁻¹⁶ Ω m² in the ab plane and 40.3 along c, with a harmonic mean of 29.7."]}, "run_times": {"this_property": ["r²SCAN single point with band energies (12 atoms, 162 k-points, bands at 28 k-points): 21 s on 4 vCPUs (AMD EPYC).", "r²SCAN single point with band energies, 6 runs (12 atoms, 162 k-points): from 11 s (bands at 72 k-points) to 30 s (bands at 320 k-points) on 16 vCPUs (AMD EPYC), summing to 2.2 min.", "BoltzTraP2, band interpolation and Boltzmann transport, 4 runs (12 atoms, 5 bands): from 3 s (28 irreducible k-points) to 5 s (320 irreducible k-points) on 4 vCPUs (AMD EPYC), summing to 14 s.", "Together these used 37 vCPU-minutes."]}}